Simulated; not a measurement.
{"step": "C2H4* → 2 CH2*", "face": "CoSi(100)", "about": "Part of a network of reactions for the thermal atomic layer deposition of CoSi on itself. The slab was cut from the crystal at rev-vdW-DF2's lattice (a = 4.419 Å), and is 7.5 Å thick, with its lowest 50% of atoms held and Co and Si outermost. In rev-vdW-DF2 it had the lowest surface energy, by only 1 to 3%, of 29 endings of 6 low-index faces that aren't polar, each in its smallest cell, at chemical potentials midway between those of the film's equilibria with its two neighbouring solids. In rev-vdW-DF2's tests of this slab with Cl, CO and an adatom, a finer k-mesh than the energies' moved an energy of adsorption by up to 0.008 eV (0.5%), a wider cell (where the site was the same) by 0.005 eV (0.3%), and more held layers by 0.01 eV (0.7%), where the percentages are of those energies' mean size. The clean slab has no moment in rev-vdW-DF2, but r²SCAN+rVV10 has a magnetic state that is 20 meV an atom lower, which isn't used.", "method": "Plane-wave PAW DFT in our DFT code. rev-vdW-DF2 made the structures and vibrations, from starts that learned potentials proposed, and r²SCAN+rVV10, optB88-vdW and RPBE are single points on those structures. optB88-vdW is close kin to rev-vdW-DF2, so their agreement shows little, and RPBE has no dispersion, so it binds large fragments too weakly. A star marks what is adsorbed. Each fragment is alone in its cell on a clean face, where a film that grows is crowded and rough. Energies are electronic, with no zero-point energy unless they say so. The slab is Co48Si48, with its lowest 48 atoms held, in a cell of 1.17 nm² by 22.5 Å, with a dipole correction. Its k-mesh is 2×2 shifted for structures and 3×3 for energies, which are extrapolated from a Gaussian smearing of 0.2 eV. Each energy had a search for lower electronic states. rev-vdW-DF2's also tested for a magnet, and the other methods have spin only where it found one. Wavenumbers are with the slab held still, so by the reduced mass the stretch of a bond to one of its atoms is too low, by up to about half where that atom is much the lighter. Reactants and products are each at their lowest found, and apart, from runs that aren't among those timed here. Free molecules and solids were relaxed in rev-vdW-DF2 too, in cells and meshes of their own, and each method has one cutoff for them and the slab. Atoms count as bonded within 1.22 times the sum of their covalent radii plus 0.1 Å, and hollows of different stacking aren't told apart.", "search": "The learned potential PET-MAD began 18 scans and 40 guesses with the bonds half made, and refined the lowest, which it also tried at 24 other places. Another learned potential climbed from 32 copies of the lowest tops. DFT tried 1 of the lowest paths, and a lower one may exist. Moves between sites and conformers are taken to be faster than the step. One calculator jumped between all these structures, which is the likely cause of any warning on its trajectory's energy.", "known_errors": ["Against 15 barriers of small molecules on Ru, Rh, Ir and NiAl, derived from measurements (three are those of functionals that match molecular beams, one of them RPBE), the mean absolute error was 0.41 eV (46% of the mean size) in rev-vdW-DF2, 0.50 (55%) in r²SCAN+rVV10, 0.35 (39%) in optB88-vdW and 0.16 (18%) in RPBE. On average rev-vdW-DF2 put the 7 from the gas 0.56 eV (77%) too low, the 5 splittings on the surface 0.29 eV (31%) too low and the 3 recombinations 0.28 eV (22%) too high. In rev-vdW-DF2, 29 differences between them of over 0.2 eV (0.87 on average) were 58% off, and 86% had the right sign. So rev-vdW-DF2 missed our pass mark (0.2 eV and 25%, with differences under 50% off and 85% right in sign). RPBE met it. Trends between faces are barely tested. No measured case had a halogen, a precursor or a large ligand, or was on Mo or a silicide.", "A random 162 steps were searched again on PET-MAD alone, about three times as hard and from another seed. In rev-vdW-DF2 its top was over 0.1 eV lower (about 14% of a typical barrier) in 24, and that much higher in 11. Only 10 of the lower ones were converged saddles that lead to the products, and those were at most 0.5 eV lower.", "As a test of the program alone, VASP made r²SCAN+rVV10 single points on the same structures for 1099 steps of smaller fragments without spin. Its barriers differed from our DFT code's by a mean 0.004 eV (0.6% of their mean size), and by at most 0.03."], "outcome": "The top is a saddle that was converged on DFT's forces, with a negative curvature along its mode. DFT relaxations from its two sides gave the structures before and after it. Those could stop at 0.05 eV/Å, so either may be a shelf and no true minimum.", "top_above_the_reactants_eV": {"rev-vdW-DF2": 1.09, "r²SCAN+rVV10": 1.1, "optB88-vdW": 1.11, "RPBE": 1.17, "range": "0.08 eV, 7% of their mean size (0.02 eV without RPBE)"}, "top_above_the_free_molecule_eV": {"rev-vdW-DF2": -0.23, "r²SCAN+rVV10": -0.37, "optB88-vdW": -0.16, "RPBE": 0.48, "range": "0.85 eV, 274% of their mean size (0.21 eV without RPBE)", "signs": "differ, but only by RPBE's"}, "reaction_energy_eV": {"rev-vdW-DF2": 0.65, "r²SCAN+rVV10": 0.63, "optB88-vdW": 0.61, "RPBE": 0.7, "range": "0.09 eV, 14% of their mean size (0.04 eV without RPBE)", "signs": "agree"}, "rates": {"about": "By transition-state theory, at kT/h over the highest in free energy of the top and the two sides, with no tunnelling, diffusion or count of equivalent paths. Where two fragments meet, a constant is per site, and is to be multiplied by both coverages. The adsorbate's atoms vibrate harmonically on a rigid slab, with imaginary modes and those under 50 cm⁻¹ raised to that, which understates the entropy of what is loosely bound.", "°C": [200, 300, 400], "forward": {"rev-vdW-DF2_zero_point_change_to_the_top_eV": -0.08, "rev-vdW-DF2_prefactor_over_the_top_at_300_°C_per_s": "1.4e+12", "log10_rate_constant_per_s": {"rev-vdW-DF2": [1.4, 3.3, 4.6], "r²SCAN+rVV10": [1.3, 3.2, 4.6], "optB88-vdW": [1.2, 3.1, 4.5], "RPBE": [0.5, 2.6, 4.1], "range": [0.9, 0.7, 0.5], "range_without_RPBE": [0.2, 0.2, 0.1]}}, "backward": {"rev-vdW-DF2_zero_point_change_to_the_top_eV": 0.02, "rev-vdW-DF2_prefactor_over_the_top_at_300_°C_per_s": "6.6e+12", "log10_rate_constant_per_s": {"rev-vdW-DF2": [8.0, 8.8, 9.4], "r²SCAN+rVV10": [7.7, 8.6, 9.2], "optB88-vdW": [7.3, 8.3, 9.0], "RPBE": [7.6, 8.5, 9.2], "range": [0.7, 0.5, 0.4], "range_without_RPBE": [0.7, 0.5, 0.4]}}, "from_the_gas": {"about": "Of an ideal gas that is trapped at every collision, and then either leaves or takes this step, on 15 sites a nm².", "collisions_per_site_and_s_at_10_Pa": [15000.0, 14000.0, 13000.0], "log10_chance_per_collision": {"rev-vdW-DF2": [-1.6, -1.9, -2.1], "r²SCAN+rVV10": [-0.3, -0.8, -1.1], "optB88-vdW": [-2.3, -2.5, -2.7], "RPBE": [-9.1, -8.2, -7.4], "range": [8.8, 7.4, 6.3], "range_without_RPBE": [2.0, 1.7, 1.6]}}}, "in_rev-vdW-DF2": {"apart": {"C2H4*": "C to 1 Co (×2)", "CH2*": "C to 1 Co and 1 Si"}, "along_the_path": {"before": {"eV_against_the_top_on_the_structures_mesh": -1.08, "parting_C1–C4_Å": 1.42, "bonded": "C to 1 Co (×2)"}, "top": {"eV_against_the_top_on_the_structures_mesh": 0.0, "parting_C1–C4_Å": 2.05, "bonded": "C to 1 Co and 1 Si (×2)"}, "after": {"eV_against_the_top_on_the_structures_mesh": -0.31, "parting_C1–C4_Å": 2.65, "bonded": "C to 1 Co and 1 Si (×2)"}}, "at_the_top": {"bonds_to_the_slab_Å": {"C1–Si(s)": [1.97], "C1–Co(s)": [2.0], "C4–Co(s)": [1.95], "C4–Si(s)": [2.0]}, "own_bonds_Å": {"C1–H2": 1.09, "C1–H3": 1.1, "C4–H5": 1.1, "C4–H6": 1.1}, "bader_charge_e": -1.18, "bader_charges_e": {"C1": -0.7, "H2": 0.04, "H3": 0.04, "C4": -0.67, "H5": 0.04, "H6": 0.05}, "work_function_eV": {"clean": 4.79, "with_it": 4.48}, "d_band_centre_of_the_bonded_atoms_when_clean_eV": -1.05, "largest_move_of_a_slab_atom_Å": 0.13, "wavenumbers_cm-1": "463i 161 174 258 515 551 679 696 843 883 931 951 1330 1350 2970 2980 3050 3062", "structure_Å": "C1 0.00 0.00 1.64; H2 -0.71 -0.69 2.11; H3 0.75 0.36 2.36; C4 -1.35 1.54 1.64; H5 -0.94 2.32 2.30; H6 -2.08 0.91 2.16; Si(s) 0.78 -0.95 0.10; Co(s) -0.29 1.17 0.05; Si(s) -2.42 2.25 0.11"}}, "notes": ["No barrier was sought between the gas and its adsorbed state."], "run_times": ["a search for a fragment's poses with the learned potential PET-MAD (102 atoms): 269 s on 16 vCPUs (AMD EPYC).", "a search for a step's saddles with the learned potential PET-MAD (102 atoms): 1,276 s on 16 vCPUs (AMD EPYC).", "rev-vdW-DF2 search for a saddle and its ends in our DFT code, with the learned potential PET-MAD choosing the steps (102 atoms): 349 s on 16 vCPUs (AMD EPYC).", "rev-vdW-DF2 relaxation of a slab in our DFT code (96 atoms): 26 s on 16 vCPUs (AMD EPYC).", "rev-vdW-DF2 single point on a slab in our DFT code, with a search for lower electronic states, 3 runs (96 to 102 atoms): 20 to 546 s each on 16 vCPUs (AMD EPYC).", "r²SCAN+rVV10 single point on a slab in our DFT code, with a search for lower electronic states, 2 runs (96 to 102 atoms): 140 to 570 s each on 16 vCPUs (AMD EPYC, Intel Xeon).", "optB88-vdW single point on a slab in our DFT code, with a search for lower electronic states, 2 runs (96 to 102 atoms): 38 to 87 s each on 16 vCPUs (AMD EPYC).", "RPBE single point on a slab in our DFT code, with a search for lower electronic states, 2 runs (96 to 102 atoms): 33 to 63 s each on 16 vCPUs (AMD EPYC).", "searches for saddles and their ends with a learned potential, and not DFT (102 atoms): 22 s on one shared H100.", "rev-vdW-DF2 force constants of an adsorbate by finite differences in our DFT code (102 atoms): 677 s on 16 vCPUs (AMD EPYC)."]}